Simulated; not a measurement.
{"formula": "La12ZnAl3", "space_group": "P4/mmm", "property": "electric field gradients and quadrupole couplings", "method": {"name": "r²SCAN", "program": "dft", "known_error": "In our tests on 74 crystals, 83 quadrupole couplings of various elements lay typically 10% from the measured ones, and within 25% four times in five, though small ones can be far off."}, "notes": ["The gradients are for atoms at rest. Vzz is the tensor's principal value of largest size. A coupling is the size of eQVzz/h, for the isotope's tabulated quadrupole moment Q (Stone, IAEA, INDC(NDS)-0833, 2021). A site's number counts its element's sites in the structure's order."], "caution": "Some of these results are doubtful; see the notes after them.", "structure": {"cell": {"a": 4.988, "c": 19.835}, "sites": [["La", "1a", 0, 0, 0], ["La", "1b", 0, 0, 0.5], ["La", "2g", 0, 0, 0.2471], ["La", "4i", 0, 0.5, 0.1245], ["La", "4i", 0, 0.5, 0.3744], ["Zn", "1c", 0.5, 0.5, 0], ["Al", "1d", 0.5, 0.5, 0.5], ["Al", "2h", 0.5, 0.5, 0.248]], "relaxed_in": "r²SCAN", "starting_structure": "a calculated one from the Alexandria database"}, "values": {"sites": {"La1": {"Vzz_1e21_V_per_m2": 12.0, "asymmetry": 0.0, "isotope": "139La", "quadrupole_coupling_size_MHz": 59.8, "highest_NQR_line_MHz": 12.8}, "La2": {"Vzz_1e21_V_per_m2": 16.8, "asymmetry": 0.0, "isotope": "139La", "quadrupole_coupling_size_MHz": 83.5, "highest_NQR_line_MHz": 17.9}, "La3": {"Vzz_1e21_V_per_m2": 16.2, "asymmetry": 0.0, "isotope": "139La", "quadrupole_coupling_size_MHz": 80.5, "highest_NQR_line_MHz": 17.3}, "La4": {"Vzz_1e21_V_per_m2": 15.5, "asymmetry": 0.06, "isotope": "139La", "quadrupole_coupling_size_MHz": 77.0, "highest_NQR_line_MHz": 16.5}, "La5": {"Vzz_1e21_V_per_m2": 16.6, "asymmetry": 0.05, "isotope": "139La", "quadrupole_coupling_size_MHz": 82.6, "highest_NQR_line_MHz": 17.7}, "Zn": {"Vzz_1e21_V_per_m2": 0.64, "asymmetry": 0.0, "isotope": "67Zn", "quadrupole_coupling_size_MHz": 1.89, "highest_NQR_line_MHz": 0.566}, "Al1": {"Vzz_1e21_V_per_m2": -0.05, "asymmetry": 0.0, "Vzz_axis": "along c", "isotope": "27Al", "quadrupole_coupling_size_MHz": 0.177, "highest_NQR_line_MHz": 0.053}, "Al2": {"Vzz_1e21_V_per_m2": -0.1, "asymmetry": 0.0, "Vzz_axis": "along c", "isotope": "27Al", "quadrupole_coupling_size_MHz": 0.341, "highest_NQR_line_MHz": 0.102}}}, "ground_state": {"method": "r²SCAN", "program": "dft", "energy_above_hull_meV_per_atom": 53, "magnetic_order": "none"}, "notes_on_the_results": {"notes": ["At Al1, a coarser mesh of k-points changes the gradient by 35%.", "At Al2, a coarser mesh of k-points changes the gradient by 17%.", "By Löwdin's projections, Al1's p orbital along the axis of Vzz holds 0.76 electrons, and the two across it 0.76 each on average; Al2's p orbital along the axis of Vzz holds 0.76 electrons, and the two across it 0.75 each on average. These counts move charge from anions to cations, so they compare only between sites with like neighbours, and to about 0.03 electron. In our tests an imbalance of under 0.2 electron followed the gradient poorly.", "At La1, La2, La3, La4, La5 and Zn, a coarser mesh of k-points may change the gradient by up to a quarter, or by 0.04 × 10²¹ V/m² where it is small."]}, "run_times": {"this_property": ["r²SCAN single point with electric field gradients, 2 runs (16 atoms): 11 s (196 k-points) and 20 s (392 k-points) on 16 vCPUs (AMD EPYC).", "r²SCAN single point (16 atoms, 484 k-points): 39 s on 16 vCPUs (AMD EPYC).", "Together these used 19 vCPU-minutes."]}}